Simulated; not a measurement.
{"formula": "BaMg2Zn9", "space_group": "R-3m", "property": "optical response and colour of a metal", "method": {"name": "r²SCAN", "program": "dft", "known_error": "In our tests on 21 metals, its reflectance near 633 nm missed the measured one by 4 percentage points in the median, but by 19 to 28 in copper, TiN and AuAl₂, and in an earlier test by 38 in VN."}, "notes": ["The spectrum is that of independent particles, without local fields or spin–orbit coupling. The free electrons' damping isn't calculated, but taken as 0.1 eV. The transitions between bands are smeared by 0.1 eV, and their lifetimes, which would smooth peaks and dips, are left out.", "A reflectance is a flat surface's at normal incidence, and the colour is that of its mirror reflection in daylight. They and ε are means over polarisations. The film is free-standing and has that mean ε, and the sunlight is AM1.5G. The sphere is far smaller than the wavelength, and a value for a range is a mean over photon energy. The dip is the lowest clear local minimum from 390 to 750 nm, and its place is only rough.", "The lowest plasmon is taken as the first energy at which ε₁ rises through zero with an ε₂ under 2, or under 5 if that zero is sharp. The strongest peak of energy loss can lie far higher. Over 8 eV ε₁ often grazes zero, so the plasmon can be many eV wide, and another zero could have counted. Its energy hasn't been tested against measurement."], "structure": {"cell": {"a": 5.409, "c": 25.207}, "sites": [["Ba", "3a", 0, 0, 0], ["Mg", "6c", 0, 0, 0.1442], ["Zn", "3b", 0, 0, 0.5], ["Zn", "6c", 0, 0, 0.3343], ["Zn", "18h", 0.1628, 0.8372, 0.2462]], "relaxed_in": "r²SCAN", "starting_structure": "a calculated one from the Alexandria database"}, "values": {"unscreened_plasma_energy_of_free_electrons_eV": 4.65, "least_unscreened_plasma_energy_over_polarisations_eV": 3.89, "polarisation_of_plasmon_and_onset": "across c", "lowest_plasmon_eV": 11.56, "interband_onset_eV": null, "reflectance_percent": {"450 nm": 77, "550 nm": 74, "633 nm": 71, "650 nm": 70}, "permittivity_at_633_nm": {"ε1": -15, "ε2": 38}, "dip_in_reflectance": {"wavelength_nm": 670, "reflectance_percent": 70}, "interband_ε2": {"0.5 eV": 101, "0.75 eV": 77, "1 eV": 66, "1.25 eV": 53, "1.5 eV": 42, "2 eV": 38, "3 eV": 11, "5 eV": 2.5}, "plasmonic_quality_−ε1/ε2_at_633_nm": 0.4, "colour_CIELAB": {"L*": 89, "a*": -1, "b*": -2, "C*": 2}, "sunlight_absorbed_by_an_opaque_piece_percent": 26, "daylight_through_a_10_nm_film_percent": 11, "width_of_hyperbolic_range_eV": 0.0, "absorption_of_a_small_sphere_in_water_um2_per_um3": {"400 to 700 nm": 8.3, "700 to 1350 nm": 2.8}, "mean_interband_ε2_from_800_to_2500_nm": 65}, "ground_state": {"method": "r²SCAN", "program": "dft", "energy_above_hull_meV_per_atom": 57, "magnetic_order": "none"}, "notes_on_the_results": {"notes": ["The free electrons' plasma energy is 4.65 eV (5.0 across c and 3.9 along c). The plasmon is given for light polarised across c, where the crystal conducts best. With the transitions between bands, the lowest plasmon lies at 11.56 eV, where that polarisation's ε₁ rises through zero and ε₂, with the free electrons' part, is 0.66.", "For light polarised across c, the ε₂ of the transitions between bands is already over 1 at 0.3 eV, the lowest energy that is looked at, so no onset is given. A clear window, in which it stays under 1 just above the plasmon, is looked for only where the plasmon lies under 5 eV.", "The absorption of a small sphere of it in water has no strong, clear peak between 0.5 and 5 eV, but rises to 144 μm² per μm³ by 5 eV. The sphere's plasmon needs ε₁ near −3.5 and a small ε₂.", "From 0.46 eV to 1.25 eV, ε₁ is negative for one polarisation and positive for another. But to count as hyperbolic it has to be larger in size than ε₂ in both, and no such range is 0.05 eV wide. Within that stretch it comes nearest at 0.92 eV, where ε is −23 + 70i across c and 8.7 + 68i along c."]}, "run_times": {"this_property": ["r²SCAN single point with independent-particle optics (12 atoms, 320 k-points, 139 bands, k·p interpolation between the k-points): 1.8 min on 4 vCPUs (AMD EPYC)."]}}